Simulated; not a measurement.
{"material": "A free film of monoclinic (P2₁/c) HfO2 with (001) faces, 2 layers of cations thick, with its lattice free, bare", "series": ["A free film of monoclinic (P2₁/c) HfO2 with (001) faces, 2 layers of cations thick, bare. What changes is the strain.", "A free film of monoclinic (P2₁/c) HfO2 with (001) faces, with its lattice free, bare. What changes is the thickness.", "A free film of a compound in the phase monoclinic (P2₁/c) with (001) faces, 2 layers of cations thick, with its lattice free, bare. What changes is the compound.", "A free film of HfO2 with faces that come from the fluorite cube's {100}, 2 layers of cations thick, with its lattice free, bare. What changes is the phase and its face."], "method": "Plane-wave PAW DFT in VASP 6.6.1, with static nuclei and a 600 eV cutoff, on a neutral periodic film of Hf4O8 with 14 Å of vacuum and a dipole correction. It was cut from the crystal's r²SCAN+rVV10 structure (indexed on a cell of 5.087, 5.183 and 5.249 Å at 90.0°, 99.3° and 90.0°), with a face of 5.087 × 5.183 Å at 90.0°. Energies are on a 2×2 k-mesh that is shifted off Γ. Levels are on a 2×2 one with Γ, which can miss a band's edge, and so are HSE06's energies, as differences from r²SCAN+rVV10's. One-shot HSE06 is HSE06's energy and levels on r²SCAN+rVV10's orbitals, without self-consistency. There is no vibrational energy, substrate or electrode. It began as the film that was found at that lattice with the help of the learned potential PET-MAD, whose search is in its own record, and r²SCAN+rVV10 then relaxed its atoms and its face's cell, with steps from PET-MAD. Areas are those before that, and its bonds are compared with the crystal's with that strain undone. That ended out of its phase, so it also freed 1 other form from that lattice. This one ended lowest, and came from another start than the first. The energy gained by freeing the lattice counts from the lower of that start and the first. Every atom was free, with no symmetry. The other functionals' values are single points on that structure and on its crystal's. By our own marks, a film keeps its phase if at most a twentieth of its middle layers' bonds break, as few are new, and as vectors they lie within 0.42 Å of the crystal's on average. A bond that moves by over 1.2 Å counts as broken.", "known_errors": ["r²SCAN+rVV10's bare surface energies, as means over Wulff shapes, against 17 measured on oxides, nearly all by calorimetry on powders: 28% off on average (our mark is 25%), and 7 are too large in size; the changes between them are 79% off (mark 50%), and 37 of 49 go the right way. This missed our marks. The measurements disagree too: monoclinic ZrO2 has 3.45 J/m² by its heat of solution (Radha et al., 2009), and 1.93 by that of adsorbing water (Drazin and Castro, 2015).", "r²SCAN+rVV10's shifts of the outer atoms, against 18 from diffraction on TiO2, Al2O3, MgO and ZnO: 64% off on average (our mark is 40%), and 12 are too large in size; 16 of 18 have the right sign. This missed our marks.", "The crystals' ionisation energies in HSE06, one-shot or self-consistent, against 9 from photoemission on oxides and GaN: 7% off on average (our mark is 10%), and 3 are too large in size; the changes between them are 71% off (mark 50%), and 24 of 27 go the right way. This missed our marks.", "A search with twice the effort, from another seed, found a lower form, by over 0.02 J/m², in 0 of 40 bare films that keep their phase. The largest gain was 0.00 J/m², or 0% of their mean surface energy.", "The records give the forms so found, but a film with no such start may have missed as much.", "In PBEsol, Quantum ESPRESSO's energies for each area differ from VASP's by 1.1% on average, in 82 of our bare films.", "On average over the 348 of our bare HfO2 films that had both, one-shot HSE06 differs from self-consistent HSE06 by 0.3% in the energy for each area, +0.05 eV (+0.6%) in the ionisation energy and +0.13 eV (+2.5%) in the gap.", "Another code, our DFT code, with its own PAW files, puts the polar, antipolar and tetragonal crystals' r²SCAN+rVV10 energies over the monoclinic's within 2.1 meV per cation of VASP's, and within 3.5%."], "doubts": ["Some of these results are doubtful; see the notes after them."], "thickness_at_the_crystal's_density_nm": 0.52, "r²SCAN+rVV10_phase": "Of the 14 bonds that its middle has as cut, it has broken 0, and it has made 0 new. As vectors they lie 0.61 Å from the crystal's. The coordination there is 4.9. So it has left its phase, as it was cut.", "energies": {"about": "The film's energy over that of its crystal, for the area of its two faces, so it's their mean.", "excess_energy_J_per_m2": {"r²SCAN+rVV10": 1.129, "r²SCAN": 0.91, "PBEsol": 0.85, "LDA": 1.076, "one-shot HSE06": 0.753, "HSE06": 0.752, "spread_as_percent_of_the_main_value": 33}, "the_compound's_usual_phase": "monoclinic (P2₁/c)", "the_film's_energy_over_that_phase's_crystal_meV_per_cation": {"r²SCAN+rVV10": 928.7, "r²SCAN": 748.4, "PBEsol": 699.0, "LDA": 884.9, "one-shot HSE06": 619.5, "HSE06": 618.8}}, "r²SCAN+rVV10_stress": {"principal_strains_percent": [7.65, -10.56], "energy_gained_by_freeing_the_lattice_meV_per_cation": 511.7}, "levels_eV": {"the_top's_vacuum_over_the_bottom's": {"r²SCAN+rVV10": 0.0, "r²SCAN": 0.0, "PBEsol": 0.0, "LDA": 0.0, "HSE06": 0.0}, "about_the_edges": "Against the vacuum beside each face. The film's own edges are its last filled and first empty levels, wherever in the film they lie.", "the_film's_own_edges": {"r²SCAN+rVV10": {"top": {"ionisation_energy": 8.75, "electron_affinity": 3.15}, "bottom": {"ionisation_energy": 8.75, "electron_affinity": 3.15}, "gap": 5.6}, "one-shot HSE06": {"top": {"ionisation_energy": 9.54, "electron_affinity": 2.64}, "bottom": {"ionisation_energy": 9.54, "electron_affinity": 2.64}, "gap": 6.9}, "HSE06": {"top": {"ionisation_energy": 9.53, "electron_affinity": 2.75}, "bottom": {"ionisation_energy": 9.53, "electron_affinity": 2.75}, "gap": 6.78}}}, "r²SCAN+rVV10_structure": {"about": "Coordinations are Hoppe's effective ones, with their weighted bond lengths. An anion's charge is Bader's, with its hydrogens'. A face's anions are those down to 1.2 Å under its outer layer of cations.", "space_group_within_0.05_A": "Pmmn", "its_cut_leaves_two_like_faces": true, "the_crystal": {"coordination": 6.8, "bond_A": 2.125, "bader_charge_e": 2.65, "anions": ["4 O on 3 cations at 2.08 Å, -1.30 e", "4 O on 4 cations at 2.19 Å, -1.35 e"]}, "layers_of_cations_from_the_top": {"coordination": [4.9, 4.9], "bond_A": [2.043, 2.043], "bader_charge_e": [2.58, 2.58]}, "spacings_between_them_A": [2.39], "their_changes_from_the_crystal's_percent": [-7.7], "each_face's_anions_and_any_foreign_ones_inside": {"top": ["2 O on 2 cations at 1.95 Å, -1.22 e", "2 O on 4 cations at 2.21 Å, -1.37 e"], "bottom": ["2 O on 2 cations at 1.95 Å, -1.22 e", "2 O on 4 cations at 2.21 Å, -1.37 e"]}, "cell_A": [[5.059, -0.461, 0.0], [-0.469, 5.06, 0.0], [0.0, 0.0, 18.5]], "fractional_positions": {"O": "0.2504 0.2487 0.6228; 0.7504 0.7487 0.6228; 0.2501 0.7488 0.5258; 0.7501 0.2488 0.5258; 0.2501 0.2487 0.4742; 0.7501 0.7487 0.4742; 0.2498 0.7488 0.3772; 0.7498 0.2488 0.3772", "Hf": "0.5001 0.4989 0.5646; 0.0001 0.9989 0.5646; 0.5000 0.9986 0.4354; 0.0000 0.4986 0.4354"}}, "notes_on_the_results": {"doubts": ["This film has left the phase that it was cut from, so its values are those of the lowest form that was found, and its energy for each area isn't that phase's surface energy. "]}, "run_times": ["a crystal's r²SCAN+rVV10 relaxation in VASP, with steps from PET-MAD, 3 runs (12 to 24 atoms): 415 to 482 s each on 16 vCPUs (AMD EPYC).", "a search of the faces with the learned potential PET-MAD, 2 runs (12 atoms): 56 to 119 s each on 16 vCPUs (AMD EPYC, Intel Xeon).", "a film's r²SCAN+rVV10 relaxation in VASP, with steps from PET-MAD, 6 runs (12 atoms): 179 to 1,402 s each on 8 vCPUs (AMD EPYC, Intel Xeon).", "relaxations with the learned potential PET-MAD (12 atoms): 39 s on 8 vCPUs (AMD EPYC).", "a film's single points in VASP, in r²SCAN+rVV10, r²SCAN, PBEsol and the LDA, with Bader's charges by critic2 (12 atoms): 193 s on 8 vCPUs (Intel Xeon).", "a film's one-shot HSE06 single point in VASP, after one in r²SCAN+rVV10 (12 atoms): 73 s on 16 vCPUs (Intel Xeon).", "a film's HSE06 single point in VASP, after one in r²SCAN+rVV10 (12 atoms): 199 s on 16 vCPUs (Intel Xeon).", "a crystal's single points in VASP, in r²SCAN+rVV10, r²SCAN, PBEsol and the LDA, with Bader's charges by critic2 (12 atoms): 188 s on 8 vCPUs (AMD EPYC).", "a crystal's one-shot HSE06 single point in VASP, after one in r²SCAN+rVV10, 2 runs (12 atoms): 135 to 137 s each on 8 vCPUs (AMD EPYC).", "a crystal's HSE06 single point in VASP, after one in r²SCAN+rVV10 (12 atoms): 495 s on 16 vCPUs (AMD EPYC).", "a crystal's single points in VASP, in r²SCAN+rVV10, r²SCAN, PBEsol and the LDA, with Bader's charges by critic2 (12 atoms): 176 s on 16 vCPUs (AMD EPYC).", "a crystal's HSE06 single point in VASP, after one in r²SCAN+rVV10 (12 atoms): 583 s on 32 vCPUs (AMD EPYC).", "a crystal's r²SCAN+rVV10 relaxation in VASP, with steps from PET-MAD, 6 runs (12 atoms): 264 to 519 s each on 8 vCPUs (AMD EPYC)."]}